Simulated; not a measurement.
{"formula": "Cu3(OH)2F4", "space_group": "P2_1/c", "property": "electronic permittivity and Born charges", "method": {"name": "HSE06 perturbation theory, with the ions held, on the structure from r²SCAN, in its magnetic order", "program": "dft", "known_error": "In our tests of HSE06 on 15 magnetic insulators, beside four in which it gave no value or didn't finish, the electronic permittivity was typically 6% from the measured one, and no crystal's mean error was much over 10%, except in two compounds of Eu, whose values were 20 and 51% too high, but no tested crystal was molecular or hydrogen-bonded."}, "notes": ["The indices and the reflectance, at normal incidence, hold well below the gap and above the vibrations, and the polarisability is by Clausius and Mossotti's relation. A single permittivity is a mean over directions, and the single index and the reflectance follow from the mean electronic permittivity. The principal indices are listed lowest first, and the birefringence is their spread.", "Tensors have x along a and y in the plane of a and b, and a Born tensor is that of the atom at its site's listed position, with a row for each direction of the field. An element's sites are numbered in the structure's order.", "The structure's stability wasn't tested in HSE06.", "The remaining notes are on the crystal's structure and ground state.", "r²SCAN can choose the wrong magnetic order, or give one to a crystal that really has none."], "caution": "Some of these results are doubtful; see the notes after them.", "values": {"electronic_permittivity": 2.69, "refractive_index": 1.64, "principal_refractive_indices": [1.596, 1.644, 1.678], "birefringence": 0.082, "reflectance_below_the_gap": 0.059, "electronic_polarisability_Å3_per_formula_unit": 9.56, "electronic_permittivity_tensor": [[2.73, 0, -0.05], [0, 2.55, 0], [-0.05, 0, 2.78]], "born_charges_e": [{"site": "Cu1", "mean": 2.04, "tensor": [[2.31, 0.25, 0.02], [-0.13, 1.84, 0.21], [-0.08, 0.21, 1.98]]}, {"site": "Cu2", "mean": 2.06, "tensor": [[2.02, -0.22, -0.08], [-0.11, 1.81, -0.14], [-0.04, -0.17, 2.35]]}, {"site": "O", "mean": -1.32, "tensor": [[-1.47, 0.12, 0.03], [0.04, -1.23, -0.04], [0.03, -0.14, -1.25]]}, {"site": "H", "mean": 0.57, "tensor": [[0.33, 0.21, -0.1], [0.18, 0.96, -0.29], [-0.1, -0.35, 0.44]]}, {"site": "F1", "mean": -1.12, "tensor": [[-1.01, -0.18, -0.04], [-0.19, -1.07, -0.5], [-0.04, -0.53, -1.29]]}, {"site": "F2", "mean": -1.21, "tensor": [[-1.02, -0.09, 0.18], [-0.07, -1.38, 0.16], [0.19, 0.18, -1.24]]}]}, "structure": {"cell": {"a": 5.537, "b": 4.802, "c": 9.802, "beta": 121.45}, "sites": [["Cu", "2a", 0, 0, 0], ["Cu", "4e", 0.3372, 0.0466, 0.8251], ["O", "4e", 0.3309, 0.1669, 0.0147], ["H", "4e", 0.3349, 0.1366, 0.5451], ["F", "4e", 0.045, 0.2021, 0.1823], ["F", "4e", 0.3275, 0.6362, 0.1501]], "relaxed_in": "r²SCAN", "starting_structure": "a measured one from the Crystallography Open Database"}, "ground_state": {"method": "r²SCAN", "program": "dft", "energy_above_hull_meV_per_atom": 0, "magnetic_order": "ferrimagnetic", "kind_of_order_is_decided_in_this_method": false}, "notes_on_the_results": {"notes": ["Where the gap without exact exchange is narrow or closed, as it is here, HSE06's electronic permittivity can be far off.", "The remaining notes are on the crystal's structure and ground state.", "The magnetic order is undecided, since the lowest states are too close to rank with confidence.", "Without a U, the gap in r²SCAN of a compound with moments on an open d shell can be several times too narrow."]}, "run_times": {"this_property": ["HSE06 single point (22 atoms, 36 k-points, spin-polarised): 65 s on 16 vCPUs (Intel Xeon).", "HSE06 DFPT permittivity and Born charges with their ground state (22 atoms, 36 k-points, further k-points of its own for the field's response, spin-polarised): 8.0 min on 32 vCPUs (Intel Xeon).", "Together these used 4.5 vCPU-hours."]}}